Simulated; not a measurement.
{"formula": "SrPb2SnBr8", "space_group": "P2/m", "property": "effective masses", "method": {"name": "r²SCAN+rVV10 without spin–orbit coupling or phonons, as the bare bands' conductivity masses, averaged over each edge's carriers at 300 K", "program": "The DFT code and BoltzTraP2 26.3.1", "known_error": "Without spin–orbit coupling, masses in compounds of Tl, Pb, Bi, Po or At can be far off, and in our tests on two lead chalcogenides were about four times the measured ones or more."}, "notes": ["A carrier's mass is the harmonic mean over directions.", "The distance to the next band is the least at one k-point, among the states within 0.1 eV of the edge.", "Spin–orbit coupling on its heavy atoms can change the masses markedly.", "Coordinates of k are in the reciprocal axes of the conventional cell.", "The remaining notes are on the crystal's structure and ground state.", "Without spin–orbit coupling, the gap in r²SCAN+rVV10 of a halide of Tl or Pb is typically about 10% too narrow.", "With spin–orbit coupling a gap in r²SCAN+rVV10 is usually too narrow, so it needn't be nearer the real one than the gap without."], "structure": {"cell": {"a": 6.804, "b": 8.979, "c": 7.061, "beta": 90.19}, "sites": [["Sr", "1a", 0, 0, 0], ["Pb", "2l", 0.5, 0.2529, 0.5], ["Sn", "1b", 0, 0.5, 0], ["Br", "2m", 0.2473, 0, 0.643], ["Br", "2n", 0.2423, 0.5, 0.6509], ["Br", "4o", 0.2518, 0.2554, 0.1444]], "relaxed_in": "r²SCAN+rVV10", "starting_structure": "a calculated one from the Alexandria database"}, "values": {"electron_mass_mₑ": 0.69, "electron_masses_by_direction_mₑ": {"along b": 0.35, "at 8° from c": 0.83, "at 8° from the normal to the bc plane": 3.1}, "electron_density_of_states_mass_mₑ": 1.4, "effective_density_of_conduction_states_at_300_K_per_cm3": 4e+19, "conduction_bottom_at": "near k = (0.18, 0, −0.04)", "distance_to_the_next_conduction_band_eV": 0.23, "hole_mass_mₑ": 0.92, "hole_masses_by_direction_mₑ": {"at 12° from [101]": 0.67, "along b": 0.74, "at 14° from [10−1]": 2.3}, "hole_density_of_states_mass_mₑ": 1.1, "effective_density_of_valence_states_at_300_K_per_cm3": 2.8e+19, "valence_top_at": "zone-boundary point k = (0, 0.5, 0)", "distance_to_the_next_valence_band_eV": 0.95}, "ground_state": {"method": "r²SCAN+rVV10", "program": "dft", "energy_above_hull_meV_per_atom": 51, "magnetic_order": "none"}, "run_times": {"this_property": ["r²SCAN+rVV10 single point with band energies, 6 runs (12 atoms, 24 k-points): from 7 s (bands at 40 k-points) to 35 s (bands at 263 k-points) on 16 vCPUs (Intel Xeon), summing to 2.4 min.", "r²SCAN+rVV10 single point with band energies (12 atoms, 24 k-points, bands at 1 k-point): 19 s on 4 vCPUs (Intel Xeon).", "BoltzTraP2, band interpolation and Boltzmann transport (12 atoms, 4 bands, 786 irreducible k-points): 26 s on 4 vCPUs (Intel Xeon).", "Together these used 41 vCPU-minutes."]}}